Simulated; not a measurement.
{"title": "Further dissociation, on bare Al(111): first W(CO)₆ dissociates at its bond to CO; and in this step the fragment gives CO to the face", "sort": "further dissociation", "process": "Steps of this sort occur in chemical vapour and atomic layer deposition. These molecules and this surface are one of many combinations that were calculated for comparison, and need not be a working process.", "equation": "W(CO)₅* → W(CO)₄* + CO*", "notation": "A star marks what is bound to the surface. CO is carbonyl.", "surface": "bare Al(111), carrying the product of W(CO)₆ → W(CO)₅* + CO*. Its W atom is bonded to three Al of the face's own", "molecules": ["W(CO)₆, hexacarbonyltungsten"], "series": [{"series": "on several surfaces: first W(CO)₆ dissociates at its bond to CO; and in this step the fragment gives CO to the face", "what_changes": "the surface", "here": "bare Al(111)"}, {"series": "on bare Al(111): first WL₆ dissociates at its bond to L; and in this step the fragment gives L to the face", "what_changes": "the ligand L", "here": "CO"}, {"series": "on bare Al(111): W(CO)₆ loses one CO after another, the first as it arrives from the gas", "what_changes": "the number of ligands already lost", "here": 1}], "method": {"slab": "The slab was cut from the bulk crystal, with 4 atomic layers. The lowest 2 are held at the bulk's places. The cell has r²SCAN+rVV10's own lattice constants. For this record DFT relaxed all but the 32 held atoms of the slab's 77 (Al₆₄WC₆O₆), in a periodic cell of 11.28 by 11.28 Å at 120° (1.10 nm²) that is 25 Å high.", "dft": "Plane-wave PAW DFT in our DFT code, with a cutoff of 540 eV (around which the plane waves fade out), a 3×3 mesh of k-points centred on Γ, Gaussian smearing of 0.2 eV and a dipole correction. Structures were converged on r²SCAN+rVV10's own forces, to 0.03 eV/Å unless a doubt says otherwise, by our optimiser, in which a learned potential only chooses the next point. Each energy is then a single point with a search for lower electronic states, magnetic ones included. The values in rev-vdW-DF2 and RPBE are such single points on r²SCAN+rVV10's structures, and not those methods' own minima or saddles. RPBE has no dispersion term, so can put a state that dispersion binds, as it does a large adsorbed molecule, far too high.", "search": "Paths were searched with the potential PET-MAD (PET-MAD-S 1.6, learned from r²SCAN without spin), with D3(BJ) added. From 12 choices of reacting atoms it relaxed 224 poses with the bonds half made, tried to climb from 32 of them to saddles, and drove the bonds from 20 other starts, and found 40 paths, repeats included. The choices were of these sorts: towards an Al atom bonded to several Al and one W; towards an Al atom bonded to several Al; towards an Al atom bonded to nine Al. A second learned potential made 161 further searches for saddles. 7 of the lowest paths were then tried in DFT. The record gives one that runs downhill from the gas if there is one, and otherwise the lowest, preferring those without side reactions. Each saddle has a negative curvature in DFT, and was followed down on both sides. A lower path, or another reaction altogether, may exist.", "zero_point_terms": "They are harmonic, from the vibrations of 4 atoms at and around the reacting bonds, with all the others held. Each is for r²SCAN+rVV10's own states, and needn't suit a method whose value is between others.", "warnings": "The optimiser's points go through the program's interface for dynamics, which can warn of a trajectory's energy whenever the search jumps to an unrelated structure. A real change of electronic state at a given structure shows against its single point, and is then listed as a doubt."}, "known_errors": ["This sort of step hasn't been checked against measurements. Where 17 of our saddles' energies from the gas were set against experiments, mostly for small molecules on silicon and metals, r²SCAN+rVV10 was off by 0.38 eV on average (70% of their mean size), and too low in 16. On the same structures the error was 0.30 eV (55%) in rev-vdW-DF2, 0.28 eV (51%) in RPBE.", "In 97 random steps of this kind, searched with one potential, a second search with twice the tries found a path more than 0.1 eV lower, or one with no barrier, in 16, where barriers averaged 0.9 eV. Three slower ones hadn't ended, and neither search can find a mechanism that wasn't among its routes.", "On our structures, mostly of non-metals, VASP's single points repeated 133 of r²SCAN+rVV10's barriers to 0.008 eV on average (1% of their mean size), and 159 reaction energies to 0.012 eV (1%). A finer k-mesh moved such values by under 0.01 eV on average (under 1%), and by 0.17 eV at most.", "Energies are electronic ones, extrapolated to no smearing, with no zero-point, thermal or entropy terms and no spin–orbit coupling. They hold for this slab and coverage, and the slab's size wasn't varied for this case."], "reacting_bonds": {"site_and_mechanism": "towards an Al atom bonded to several Al", "bonds_to_break": ["W65–C66"], "pairs_that_the_search_drew_together": ["C66–Al57"]}, "outcome": "One saddle was found on the path.", "values": [{"quantity": "barrier", "definition": "The energy of the saddle less that of the surface before the step.", "eV": {"r²SCAN+rVV10": 0.57, "rev-vdW-DF2": 0.56, "RPBE": 0.69}, "agreement": "The slab's 2 methods with dispersion span 0.01 eV, or 2% of r²SCAN+rVV10's value.", "zero_point_term_to_add_eV": {"r²SCAN+rVV10": -0.05}}, {"quantity": "reverse barrier", "definition": "The energy of the saddle less that of the path's end.", "eV": {"r²SCAN+rVV10": 0.05, "rev-vdW-DF2": 0.0, "RPBE": 0.04}, "agreement": "The slab's 2 methods with dispersion span 0.05 eV.", "zero_point_term_to_add_eV": {"r²SCAN+rVV10": -0.01}}, {"quantity": "reaction energy", "definition": "The energy of the path's end less that of the surface before the step. It's negative where the step releases energy. The product is the minimum in which this path ends, and may not be the lowest.", "eV": {"r²SCAN+rVV10": 0.52, "rev-vdW-DF2": 0.56, "RPBE": 0.65}, "agreement": "The slab's 2 methods with dispersion agree on the sign, and span 0.04 eV, or 8% of r²SCAN+rVV10's value. RPBE, without dispersion, has the same sign as r²SCAN+rVV10.", "zero_point_term_to_add_eV": {"r²SCAN+rVV10": -0.03}}, {"quantity": "reaction energy to the lowest product found", "definition": "The same equation's energy, to the lowest product of a separate search over sites and conformers, which a learned potential proposed and DFT relaxed. No path to that product was calculated. This case's series take this value. Its route or site, before it relaxed: towards an Al atom bonded to several Al and one W. In it W65 is bonded to C72, C74, C76, C66, Al57, Al62, Al58 and Al61; C70 is bonded to O71 and Al50.", "eV": {"r²SCAN+rVV10": 0.38, "rev-vdW-DF2": 0.42, "RPBE": 0.51}, "agreement": "The slab's 2 methods with dispersion agree on the sign, and span 0.04 eV, or 11% of r²SCAN+rVV10's value. RPBE, without dispersion, has the same sign as r²SCAN+rVV10."}], "rate_constants": {"about": "log₁₀ of rates in s⁻¹ over one saddle at one site, by harmonic transition-state theory. Each takes its method's energies, and r²SCAN+rVV10's quantum vibrations of the atoms that the zero-point terms cover, with those under 50 cm⁻¹ raised to that. The spread is that of the methods with dispersion. It isn't the whole error, since tunnelling, other paths, anharmonic motion and the other atoms' entropy are left out. None is given where a barrier is too low for the theory, or from a molecule that the method binds by under 3kT. They haven't been checked against measurements, and aren't rates of growth or etching.", "tables": [{"of": "From the surface before the step over the saddle.", "rates": [{"celsius": 100, "log10_per_second": {"r²SCAN+rVV10": 5.7, "rev-vdW-DF2": 5.8, "RPBE": 4.1}, "spread_in_decades": 0.1}, {"celsius": 200, "log10_per_second": {"r²SCAN+rVV10": 7.3, "rev-vdW-DF2": 7.4, "RPBE": 6.0}, "spread_in_decades": 0.1}, {"celsius": 300, "log10_per_second": {"r²SCAN+rVV10": 8.3, "rev-vdW-DF2": 8.4, "RPBE": 7.2}, "spread_in_decades": 0.1}, {"celsius": 400, "log10_per_second": {"r²SCAN+rVV10": 9.0, "rev-vdW-DF2": 9.1, "RPBE": 8.1}, "spread_in_decades": 0.1}]}, {"of": "Backwards from the path's end over the saddle.", "rates": [{"celsius": 100, "log10_per_second": {"r²SCAN+rVV10": 11.8, "rev-vdW-DF2": null, "RPBE": 11.9}}, {"celsius": 200, "log10_per_second": {"r²SCAN+rVV10": 11.9, "rev-vdW-DF2": null, "RPBE": 12.0}}, {"celsius": 300, "log10_per_second": {"r²SCAN+rVV10": 12.0, "rev-vdW-DF2": null, "RPBE": 12.1}}, {"celsius": 400, "log10_per_second": {"r²SCAN+rVV10": 12.0, "rev-vdW-DF2": null, "RPBE": 12.1}}]}]}, "states": {"about": "All of these are r²SCAN+rVV10's, unless a key names another method. An atom's number is its place in the cell, and a bonded neighbour is any atom within about 1.3 times the sum of the covalent radii, which at a saddle can be a mere contact. Energies count from the surface before the step, with any arriving gas far away. An imaginary wavenumber is from DFT's curvature along a direction that the optimiser's model gave, so its size is a lower limit. Stiff vibrations are the harmonic ones above 1300 cm⁻¹, of the atoms around the reacting bonds alone. Bader's charges are left out where their basins were doubtful, and on a slab with covalent bonds between like atoms, where their signs can mislead. Löwdin's are on another scale, and are too positive by the electrons that their orbitals miss, as their mean shows. A d band's centre is taken from 10 eV below the Fermi level to 5 eV above. The dipole is the whole cell's, and is positive where its positive end is on top.", "in_order": [{"state": "the surface before the step", "is": "a minimum", "energy_eV": 0.0, "lengths_Å": {"W65–C66": 2.05, "C66–Al57": 3.33}, "stiff_vibrations_per_cm": [2006], "bonded_neighbours_Å": {"Al57": "9 Al at 2.75 to 2.85", "W65": "C74 1.99, C70 2.04, C76 2.04, C72 2.04, C66 2.05, Al61 3.02, Al62 3.03, Al50 3.03", "C66": "O67 1.15, W65 2.05"}, "loewdin_charges_e": {"Al57": 0.04, "W65": 0.38, "C66": 0.21, "mean of all atoms": 0.05}, "work_function_eV": 4.57, "d_band_centres_from_the_fermi_level_eV": {"W65": -1.31}, "dipole_e_Å": -0.29}, {"state": "the path's start", "is": "a minimum", "energy_eV": 0.0, "lengths_Å": {"W65–C66": 2.05, "C66–Al57": 3.27}}, {"state": "the saddle", "is": "a saddle", "energy_eV": 0.57, "lengths_Å": {"W65–C66": 2.8, "C66–Al57": 2.08}, "imaginary_wavenumber_per_cm": 100, "stiff_vibrations_per_cm": [1888], "bonded_neighbours_Å": {"Al57": "C66 2.08, 9 Al at 2.82 to 2.98", "W65": "C76 1.96, C74 2.00, C72 2.03, C70 2.03, Al62 2.76, Al61 2.76, Al50 2.88", "C66": "O67 1.16, Al57 2.08"}, "loewdin_charges_e": {"Al57": 0.11, "W65": 0.38, "C66": 0.14, "mean of all atoms": 0.05}, "work_function_eV": 5.0, "dipole_e_Å": -0.55}, {"state": "the path's end", "is": "a minimum", "energy_eV": 0.52, "lengths_Å": {"W65–C66": 3.5, "C66–Al57": 2.02}, "stiff_vibrations_per_cm": [2008], "bonded_neighbours_Å": {"Al57": "C66 2.02, 9 Al at 2.80 to 3.01", "W65": "C76 1.96, C74 2.00, C72 2.03, C70 2.03, Al62 2.72, Al61 2.72, Al50 2.83", "C66": "O67 1.14, Al57 2.02"}, "loewdin_charges_e": {"Al57": 0.12, "W65": 0.36, "C66": 0.23, "mean of all atoms": 0.05}, "work_function_eV": 4.98, "dipole_e_Å": -0.54}]}, "structures": {"about": "Positions in Å of the reacting groups and the atoms that hold them, with the vacuum along +z. The slab is periodic in its plane, so two bonded atoms may be printed a cell apart. The minima and saddles are r²SCAN+rVV10's.", "the path's start": "Al57 -0.01 -3.26 12.82; W65 2.78 -1.66 15.59; C66 1.04 -2.69 15.86; O67 0.08 -3.25 16.16", "the saddle": "Al57 0.05 -3.23 13.06; W65 2.59 -1.76 15.21; C66 0.17 -3.17 15.14; O67 -0.38 -3.51 16.10", "the path's end": "Al57 0.06 -3.22 13.10; W65 2.64 -1.73 15.16; C66 -0.40 -3.49 15.06; O67 -0.82 -3.73 16.09"}, "run_times": ["search for the lowest product with the learned potential PET-MAD and D3(BJ), 2 runs (77 atoms): 259 to 434 s each on 16 vCPUs (AMD EPYC, Intel Xeon).", "first guesses at the step's saddles with the learned potential PET-MAD and D3(BJ), 2 runs (77 atoms): 268 to 273 s each on 16 vCPUs (Intel Xeon).", "relaxations with a learned potential, and not DFT, 2 runs (77 atoms): 35 to 62 s each on one shared H100.", "checks of the proposed structures with the learned potential PET-MAD and D3(BJ), 3 runs (77 atoms): 19 to 117 s each on 8 vCPUs (AMD EPYC).", "r²SCAN+rVV10 relaxation in our DFT code, with the learned potential PET-MAD choosing the steps, 10 runs (64 to 77 atoms): 37 to 279 s each on 16 vCPUs (AMD EPYC, Intel Xeon).", "r²SCAN+rVV10 single point in our DFT code, with a search for lower electronic states, 13 runs (64 to 77 atoms): 150 to 464 s each on 16 vCPUs (AMD EPYC, AMD EPYC 9755, Intel Xeon, Intel Xeon 6975P-C).", "r²SCAN+rVV10 relaxation of a molecule in our DFT code, with the learned potential PET-MAD choosing the steps, 2 runs (13 atoms): 105 to 215 s each on 8 vCPUs (AMD EPYC).", "r²SCAN+rVV10 single point of a molecule in our DFT code, with a search for lower electronic states (13 atoms): 50 s on 8 vCPUs (AMD EPYC).", "search for the step's paths with the learned potential PET-MAD and D3(BJ) (77 atoms): 3,428 s on 16 vCPUs (AMD EPYC).", "searches for saddles and their ends with a learned potential, and not DFT, 3 runs (77 atoms): 7 to 95 s each on one shared H100.", "turning groups about their bonds, with no energies: 2 s on 4 vCPUs (Intel Xeon).", "r²SCAN+rVV10 search for saddles and their ends in our DFT code, with the learned potential PET-MAD choosing the steps (77 atoms): 2,494 s on 16 vCPUs (Intel Xeon).", "rev-vdW-DF2 single point in our DFT code, with a search for lower electronic states, 2 runs (77 atoms): 96 to 172 s each on 16 vCPUs (AMD EPYC, Intel Xeon).", "RPBE single point in our DFT code, with a search for lower electronic states, 2 runs (77 atoms): 95 to 185 s each on 16 vCPUs (AMD EPYC, Intel Xeon).", "rev-vdW-DF2 single points on 2 structures in our DFT code, with a search for lower electronic states (77 atoms): 170 s on 16 vCPUs (AMD EPYC).", "RPBE single points on 2 structures in our DFT code, with a search for lower electronic states (77 atoms): 142 s on 16 vCPUs (AMD EPYC).", "r²SCAN+rVV10 force constants by finite differences in our DFT code, 3 runs (77 atoms): 285 to 654 s each on 16 vCPUs (AMD EPYC, Intel Xeon)."]}